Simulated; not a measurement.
{"formula": "Sr2Au3Bi", "space_group": "Fmmm", "property": "plasma frequency and Fermi velocity", "method": {"name": "r²SCAN", "program": "The DFT code and BoltzTraP2 26.3.1", "known_error": "In our tests on 28 metals, its plasma frequencies missed the measured ones by 13% in the median and were mostly too high, most of all in the magnets Fe and FeSn, at 1.7 and 2.6 times the measured."}, "notes": ["BoltzTraP2 interpolated the bands from 296 irreducible k-points. The sums over the Fermi surface are at 300 K, without spin–orbit coupling. The plasma frequency is Drude's, unscreened. All electrons are taken to have one mean free path λ, which isn't calculated. Correlations that make electrons heavier are left out."], "structure": {"cell": {"a": 8.225, "b": 9.676, "c": 16.743}, "sites": [["Sr", "8f", 0.25, 0.25, 0.25], ["Sr", "8g", 0.235, 0, 0], ["Au", "8i", 0, 0, 0.1652], ["Au", "16m", 0, 0.2436, 0.0818], ["Bi", "8i", 0, 0, 0.3365]], "relaxed_in": "r²SCAN", "starting_structure": "a calculated one from the Alexandria database"}, "values": {"plasma_frequency_eV": 3.1, "rms_fermi_velocity_1e5_m_per_s": 5.72, "resistivity_times_mean_free_path_1e-16_ohm_m2": 35.0, "lowest_plasma_frequency_eV": 0.78, "highest_plasma_frequency_eV": 3.82, "resistivity_times_mean_free_path_along_best_axis_1e-16_ohm_m2": 21.6, "resistivity_times_mean_free_path_along_worst_axis_1e-16_ohm_m2": 599}, "ground_state": {"method": "r²SCAN", "program": "dft", "energy_above_hull_meV_per_atom": 34, "magnetic_order": "none"}, "notes_on_the_results": {"notes": ["The plasma frequency is 3.82 eV along c, 3.69 along b and 0.78 along a, with a root mean square of 3.10. On their own k-mesh, these sums have 0.31 states per eV and atom at the Fermi level.", "The resistivity times λ is 21.6 × 10⁻¹⁶ Ω m² along c, 26.6 along b and 599 along a, with a harmonic mean of 35.0."]}, "run_times": {"this_property": ["r²SCAN single point with band energies, 5 runs (12 atoms, 128 k-points): from 14 s (bands at 54 k-points) to 40 s (bands at 320 k-points) on 16 vCPUs (AMD EPYC), summing to 2.1 min.", "BoltzTraP2, band interpolation and Boltzmann transport, 3 runs (12 atoms, 3 bands): from 4 s (296 irreducible k-points) to 6 s (129 irreducible k-points) on 4 vCPUs (AMD EPYC), summing to 16 s.", "Together these used 34 vCPU-minutes."]}}